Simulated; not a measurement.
{"fragment": "Al", "formula": "Al", "covered_by": "Al*, 24 in the cell, or 17.5 a nm²", "face": "γ-TiAl(110)", "about": "Part of a network of reactions for the thermal atomic layer deposition of TiAl on itself. The slab was cut from the crystal at rev-vdW-DF2's lattice (a = 2.808, c = 4.064 Å), and is 8.4 Å thick, with its lowest 57% of atoms held and Al outermost. Its indices are those of the usual four-atom cell, whose a is √2 times that one. In rev-vdW-DF2 it had the lowest surface energy, by only 1 to 3%, of 8 endings of 5 low-index faces that aren't polar, each in its smallest cell, at chemical potentials midway between those of the film's equilibria with its two neighbouring solids. In rev-vdW-DF2's tests of this slab with Cl, CO and an adatom, a finer k-mesh than the energies' moved an energy of adsorption by up to 0.02 eV (1.3%), a wider cell (where the site was the same) by 0.02 eV (1.4%), and more held layers by 0.09 eV (6.0%), where the percentages are of those energies' mean size. The film is taken to be this form of the crystal, though it may grow in another, or be amorphous. The clean slab has no moment in rev-vdW-DF2, but r²SCAN+rVV10 has a magnetic state that is 5 meV an atom lower, which isn't used.", "method": "Plane-wave PAW DFT in our DFT code. rev-vdW-DF2 made the structures and vibrations, from starts that learned potentials proposed, and r²SCAN+rVV10, optB88-vdW and RPBE are single points on those structures. optB88-vdW is close kin to rev-vdW-DF2, so their agreement shows little. RPBE has no dispersion, so it binds large fragments too weakly, to the slab and to each other. A star marks what is adsorbed. Energies are electronic, with no zero-point energy unless they say so. PET-MAD ran with D3 dispersion. The slab is Al48Ti36, with its lowest 48 atoms held, in a cell of 1.37 nm² by 25 Å, with a dipole correction. Its k-mesh is 2×2 shifted for structures and 3×3 for energies, which are extrapolated from a Gaussian smearing of 0.2 eV. Each energy had a search for lower electronic states. rev-vdW-DF2's also tested for a magnet, and the other methods have spin only where it found one. In a bond or a structure the slab's atoms are marked (s) and the layer's (l), and z is from the slab's highest atom under the layer alone. Atoms count as bonded within 1.22 times the sum of their covalent radii plus 0.1 Å, and hollows of different stacking aren't told apart. Wavenumbers are with the slab held still, so by the reduced mass the stretch of a bond to one of its atoms is too low, by up to about half where that atom is much the lighter. The layer is held still too, so the stretch of a heavy atom's bond to one of its light atoms can be several times too low. The layer serves as the surface. Its atoms stay near their places in the lowest arrangement found in which all touch the slab, and none of the slab's moves by over about 1.8 Å. Each energy is taken against that layer alone. Whatever the equation names is added to the whole layer. Whether such a layer would form, or last at a process's temperature, isn't tested here.", "the_layer_alone_in_rev-vdW-DF2": {"copies_by_their_bonds": {"Al to 4 Al and 1 Ti": 12, "Al to 1 Al": 12}, "contacts_of_bonding_length_between_copies": {"Al–Al": 72}}, "known_errors": ["Against 9 binding energies of H, O and small molecules on Ru, Rh and Ir, derived from measurements, the mean absolute error was 0.33 eV (29% of the mean size) in rev-vdW-DF2, 0.49 (43%) in r²SCAN+rVV10, 0.33 (29%) in optB88-vdW and 0.29 (25%) in RPBE. In rev-vdW-DF2, all of them were too strong. RPBE's error is mostly that of NH₃ and two alkanes, which it binds too weakly or not at all. In rev-vdW-DF2, 7 differences between them of over 0.2 eV (0.61 on average) were 25% off, and 100% had the right sign. So rev-vdW-DF2 missed our pass mark (0.2 eV and 25%, with differences under 50% off and 85% right in sign). Trends between faces are barely tested. No measured case had a halogen, a precursor or a large ligand, or was on Mo or a compound.", "That check is of clean faces. Among spectators only two values were checked, water's binding among O on Ru and CO's barrier to burning among O on Rh (with 0.44 of a layer, against the measured 0.5), and the mean absolute error was 0.18 eV (20% of the mean size) in rev-vdW-DF2, 0.33 (37%) in r²SCAN+rVV10, 0.18 (21%) in optB88-vdW and 0.27 (30%) in RPBE. These are too few for a pass.", "A lower arrangement may exist. A fragment that is no step's reactant has seldom had such a start.", "Of 161 random states and tops on covered faces, a search twice as long from another seed found one lower by over 0.1 eV for 29 (18%), by 1.12 eV at most, and only a higher one for 25. It found one for 1 of the 2 that had none.", "In 14 random cases with no spin in the narrower cells, VASP's r²SCAN+rVV10 gave the saddles' heights over their two ends within 0.008 eV of this program's on average (1.0% of their mean size), and 0.04 eV at worst."], "search": "The learned potential PET-MAD relaxed 32 starts. Another learned potential relaxed the lowest again, with more starts. DFT relaxed 1 of the proposed structures.", "reaction": "Al(solid) → Al*", "its_energy_eV": {"covered": {"rev-vdW-DF2": 0.11, "r²SCAN+rVV10": 0.15, "optB88-vdW": 0.06, "RPBE": 0.17, "range": "0.11 eV, 90% of their mean size (0.09 eV without RPBE)", "signs": "agree"}, "clean": {"rev-vdW-DF2": 0.23, "r²SCAN+rVV10": 0.3, "optB88-vdW": 0.2, "RPBE": 0.3}}, "rise_from_the_clean_face_eV": {"rev-vdW-DF2": -0.13, "r²SCAN+rVV10": -0.15, "optB88-vdW": -0.14, "RPBE": -0.13, "range": "0.02 eV, 15% of their mean size (0.02 eV without RPBE)", "signs": "agree"}, "in_rev-vdW-DF2": {"bonded": "Al to 5 Al", "bonded_on_the_clean_face": "Al to 4 Al and 1 Ti", "bonds_to_the_slab_Å": {"Al1–Al(l)": [2.71, 2.71, 2.72, 2.72, 2.73]}, "bader_charge_e": -0.06, "work_function_eV": {"the_layer_alone": 4.44, "with_it": 4.36}, "wavenumbers_cm-1": "167 198 205", "structure_Å": "Al1 0.00 0.00 4.03; Al(l) 0.00 0.00 1.30; Al(l) 1.92 1.56 2.90; Al(l) -1.92 1.53 2.89; Al(l) -1.92 -1.56 2.90; Al(l) 1.92 -1.53 2.89"}, "run_times": ["a search for a fragment's layers with the learned potential PET-MAD (114 atoms): 3,559 s on 16 vCPUs (AMD EPYC).", "anneals by molecular dynamics, and relaxations with a learned potential, and not DFT (108 atoms): 106 s on one shared H100.", "relaxations with a learned potential, and not DFT, 2 runs (108 to 109 atoms): 1 to 2 s each on one shared H100.", "rev-vdW-DF2 relaxation of a slab in our DFT code, 2 runs (108 to 109 atoms): 40 to 128 s each on 16 vCPUs (AMD EPYC, Intel Xeon).", "rev-vdW-DF2 single point on a slab in our DFT code, with a search for lower electronic states, 3 runs (108 to 109 atoms): 25 to 504 s each on 16 vCPUs (AMD EPYC, Intel Xeon).", "a search for a fragment's poses with the learned potential PET-MAD (109 atoms): 79 s on 16 vCPUs (Intel Xeon).", "r²SCAN+rVV10 single point on a slab in our DFT code, with a search for lower electronic states, 2 runs (108 to 109 atoms): 210 to 225 s each on 16 vCPUs (AMD EPYC, Intel Xeon).", "optB88-vdW single point on a slab in our DFT code, with a search for lower electronic states, 2 runs (108 to 109 atoms): 60 to 75 s each on 16 vCPUs (AMD EPYC, Intel Xeon).", "RPBE single point on a slab in our DFT code, with a search for lower electronic states, 2 runs (108 to 109 atoms): 54 to 58 s each on 16 vCPUs (AMD EPYC).", "rev-vdW-DF2 force constants of an adsorbate by finite differences in our DFT code (109 atoms): 102 s on 16 vCPUs (Intel Xeon)."]}